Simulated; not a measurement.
{"series": "XPS shifts: perfect cells of amorphous In–Zn oxide (In:Zn = 2:1)", "what_changes": "the cell, or the atom", "about": "These values are gathered from the members' own records, and the series may have further members that aren't given here. A pair of members is compared in the methods that have both. The methods disagree on it if two put it in opposite orders, each by more than any stated margin, and it's otherwise too close to tell if one is within that margin. Signs are counted likewise. A percentage is null where the mean size is within the margin. Agreement between methods doesn't show that they're right.", "quantities": [{"quantity": "the binding energy of O 1s less In 3d's, less the same in crystalline In₂O₃, in eV", "methods_and_checks": ["Plane-wave PAW DFT in VASP 6.6.1, with the potentials In_d, Ga_d_GW, Zn, O and H, at 450 eV, in a periodic amorphous cell of about 72 metal atoms, made self-consistent at the one k-point (¼, ¼, ¼). Each run begins with a rough one in PBEsol, which in a charged cell gives a BRMIX warning, as it starts from neutral atoms. Every run is a single point at a structure that r²SCAN relaxed in our DFT code, in a cell that a learned potential had quenched. r²SCAN and LAK are meta-GGAs, and HSE06 is a screened hybrid. A shift is a core electron's binding energy, as XPS sees it, less its element's mean in the perfect cell. An initial-state shift has no hole, and is that of the depth of r²SCAN's 1s level, for the metals too. A shift with the hole comes from the cost in total energy of taking an electron from one atom's O 1s, In 3d, Ga 2p or Zn 2p shell and out of the cell, while the valence electrons relax, without spin, and the atoms and the other core electrons are held. That cost less the 1s level's depth is set against its mean over eight O, or two atoms of that metal, drawn at random from the perfect cell, and the difference is added to the initial-state shift. So a cell's drawn atoms of one element have the same mean shift in every method, and the methods' agreement on the metals is partly by construction. The crystals were relaxed in r²SCAN in VASP, and then run likewise. In, Ga and Zn count as bonded to O within 2.65, 2.35 and 2.5 Å, and to H within 2.45, 2.2 and 2.25, and H to O within 1.3. An initial-state shift can have the wrong sign beside a defect: in our first 450 or so defects, r²SCAN's hole added 0.4 to 1.0 eV at a hydroxyl, and took 0.3 to 1.0 eV from a metal with trapped electrons, 0.2 ± 0.1 from a hydride's metal and 0.1 ± 0.2 from an O beside a vacancy. Beside a charged defect that was alone, with no free carriers, the shifts would be roughly 0.2 eV higher for each positive charge and lower for each negative one, which can be 100% of them, and that isn't added. The few drawn atoms leave the zero of the shifts with a hole unsure by about 0.04 eV, or 8% of a shift of 0.5 eV. In five defects' cells, a cutoff of 600 eV or four k-points moved r²SCAN's shifts by at most 0.01 eV, or 2% of their mean size. Between gases, such shifts were within about 5% of those of PySCF with all electrons, though each metal had only two or three gases. No larger cell was tried, and no second code has repeated a film. Against hydroxyls' measured O 1s shifts in eight crystalline hydroxides and oxyhydroxides, r²SCAN's were 14% (0.16 eV) off on average, mostly too small, which passes our bar of 25%. LAK's and HSE06's were 12% off. In amorphous InGaZnO₄, ZnGa₂O₄ and ZnAl₂O₄, seven separations of O 1s from a metal's line, less the same in that metal's own oxide, were 92% (0.23 eV) off in r²SCAN, which misses that bar, though the sources themselves scatter by 0.1 to 0.3 eV. The shifts of metal–metal bonds in GaSe and InSe had the right sign and were 33% too small, but are too few for a test. No shift at a vacancy or a hydride was checked."], "members": [{"member": "cell 1", "r²SCAN": -0.14, "LAK": -0.17, "HSE06": -0.13}, {"member": "cell 2", "r²SCAN": -0.14, "LAK": -0.15, "HSE06": -0.15}, {"member": "cell 3", "r²SCAN": -0.14, "LAK": -0.13, "HSE06": -0.13}, {"member": "cell 4", "r²SCAN": -0.18, "LAK": -0.19, "HSE06": -0.18}, {"member": "cell 5", "r²SCAN": -0.08, "LAK": -0.1, "HSE06": -0.13}, {"member": "cell 6", "r²SCAN": -0.11, "LAK": -0.12, "HSE06": -0.13}, {"member": "cell 7", "r²SCAN": -0.12, "LAK": -0.12, "HSE06": -0.12}, {"member": "cell 8", "r²SCAN": -0.05, "LAK": -0.08, "HSE06": -0.1}], "agreement": {"margin": 0.05, "all methods": {"on_each_member's_sign": {"agree": 7, "disagree": 0, "too_close_to_tell": 1}, "on_each_pair's_order": {"agree": 2, "disagree": 0, "too_close_to_tell": 26}}, "LAK against r²SCAN": {"on_each_member's_sign": {"agree": 7, "disagree": 0, "too_close_to_tell": 1}, "on_each_pair's_order": {"agree": 7, "disagree": 0, "too_close_to_tell": 21}, "mean_difference": -0.0125, "mean_absolute_difference_as_percent_of_the_mean_size": 12.5, "mean_absolute_difference_in_changes_between_members_as_percent_of_their_mean_size": null}, "HSE06 against r²SCAN": {"on_each_member's_sign": {"agree": 7, "disagree": 0, "too_close_to_tell": 1}, "on_each_pair's_order": {"agree": 2, "disagree": 0, "too_close_to_tell": 26}, "mean_difference": -0.0137, "mean_absolute_difference_as_percent_of_the_mean_size": 15.6, "mean_absolute_difference_in_changes_between_members_as_percent_of_their_mean_size": null}}}, {"quantity": "the binding energy of O 1s less Zn 2p's, less the same in crystalline ZnO, in eV", "methods_and_checks": ["Plane-wave PAW DFT in VASP 6.6.1, with the potentials In_d, Ga_d_GW, Zn, O and H, at 450 eV, in a periodic amorphous cell of about 72 metal atoms, made self-consistent at the one k-point (¼, ¼, ¼). Each run begins with a rough one in PBEsol, which in a charged cell gives a BRMIX warning, as it starts from neutral atoms. Every run is a single point at a structure that r²SCAN relaxed in our DFT code, in a cell that a learned potential had quenched. r²SCAN and LAK are meta-GGAs, and HSE06 is a screened hybrid. A shift is a core electron's binding energy, as XPS sees it, less its element's mean in the perfect cell. An initial-state shift has no hole, and is that of the depth of r²SCAN's 1s level, for the metals too. A shift with the hole comes from the cost in total energy of taking an electron from one atom's O 1s, In 3d, Ga 2p or Zn 2p shell and out of the cell, while the valence electrons relax, without spin, and the atoms and the other core electrons are held. That cost less the 1s level's depth is set against its mean over eight O, or two atoms of that metal, drawn at random from the perfect cell, and the difference is added to the initial-state shift. So a cell's drawn atoms of one element have the same mean shift in every method, and the methods' agreement on the metals is partly by construction. The crystals were relaxed in r²SCAN in VASP, and then run likewise. In, Ga and Zn count as bonded to O within 2.65, 2.35 and 2.5 Å, and to H within 2.45, 2.2 and 2.25, and H to O within 1.3. An initial-state shift can have the wrong sign beside a defect: in our first 450 or so defects, r²SCAN's hole added 0.4 to 1.0 eV at a hydroxyl, and took 0.3 to 1.0 eV from a metal with trapped electrons, 0.2 ± 0.1 from a hydride's metal and 0.1 ± 0.2 from an O beside a vacancy. Beside a charged defect that was alone, with no free carriers, the shifts would be roughly 0.2 eV higher for each positive charge and lower for each negative one, which can be 100% of them, and that isn't added. The few drawn atoms leave the zero of the shifts with a hole unsure by about 0.04 eV, or 8% of a shift of 0.5 eV. In five defects' cells, a cutoff of 600 eV or four k-points moved r²SCAN's shifts by at most 0.01 eV, or 2% of their mean size. Between gases, such shifts were within about 5% of those of PySCF with all electrons, though each metal had only two or three gases. No larger cell was tried, and no second code has repeated a film. Against hydroxyls' measured O 1s shifts in eight crystalline hydroxides and oxyhydroxides, r²SCAN's were 14% (0.16 eV) off on average, mostly too small, which passes our bar of 25%. LAK's and HSE06's were 12% off. In amorphous InGaZnO₄, ZnGa₂O₄ and ZnAl₂O₄, seven separations of O 1s from a metal's line, less the same in that metal's own oxide, were 92% (0.23 eV) off in r²SCAN, which misses that bar, though the sources themselves scatter by 0.1 to 0.3 eV. The shifts of metal–metal bonds in GaSe and InSe had the right sign and were 33% too small, but are too few for a test. No shift at a vacancy or a hydride was checked."], "members": [{"member": "cell 1", "r²SCAN": -0.6, "LAK": -0.58, "HSE06": -0.54}, {"member": "cell 2", "r²SCAN": -0.52, "LAK": -0.48, "HSE06": -0.46}, {"member": "cell 3", "r²SCAN": -0.46, "LAK": -0.45, "HSE06": -0.43}, {"member": "cell 4", "r²SCAN": -0.56, "LAK": -0.57, "HSE06": -0.49}, {"member": "cell 5", "r²SCAN": -0.63, "LAK": -0.64, "HSE06": -0.57}, {"member": "cell 6", "r²SCAN": -0.5, "LAK": -0.48, "HSE06": -0.46}, {"member": "cell 7", "r²SCAN": -0.51, "LAK": -0.49, "HSE06": -0.45}, {"member": "cell 8", "r²SCAN": -0.42, "LAK": -0.4, "HSE06": -0.36}], "agreement": {"margin": 0.05, "all methods": {"on_each_member's_sign": {"agree": 8, "disagree": 0}, "on_each_pair's_order": {"agree": 16, "disagree": 0, "too_close_to_tell": 12}}, "LAK against r²SCAN": {"on_each_member's_sign": {"agree": 8, "disagree": 0}, "on_each_pair's_order": {"agree": 17, "disagree": 0, "too_close_to_tell": 11}, "mean_difference": 0.0138, "mean_absolute_difference_as_percent_of_the_mean_size": 3.6, "mean_absolute_difference_in_changes_between_members_as_percent_of_their_mean_size": 22.5}, "HSE06 against r²SCAN": {"on_each_member's_sign": {"agree": 8, "disagree": 0}, "on_each_pair's_order": {"agree": 16, "disagree": 0, "too_close_to_tell": 12}, "mean_difference": 0.055, "mean_absolute_difference_as_percent_of_the_mean_size": 10.5, "mean_absolute_difference_in_changes_between_members_as_percent_of_their_mean_size": 16.1}}}, {"quantity": "the In 3d shift of an atom drawn at random, with the hole, in eV", "methods_and_checks": ["Plane-wave PAW DFT in VASP 6.6.1, with the potentials In_d, Ga_d_GW, Zn, O and H, at 450 eV, in a periodic amorphous cell of about 72 metal atoms, made self-consistent at the one k-point (¼, ¼, ¼). Each run begins with a rough one in PBEsol, which in a charged cell gives a BRMIX warning, as it starts from neutral atoms. Every run is a single point at a structure that r²SCAN relaxed in our DFT code, in a cell that a learned potential had quenched. r²SCAN and LAK are meta-GGAs, and HSE06 is a screened hybrid. A shift is a core electron's binding energy, as XPS sees it, less its element's mean in the perfect cell. An initial-state shift has no hole, and is that of the depth of r²SCAN's 1s level, for the metals too. A shift with the hole comes from the cost in total energy of taking an electron from one atom's O 1s, In 3d, Ga 2p or Zn 2p shell and out of the cell, while the valence electrons relax, without spin, and the atoms and the other core electrons are held. That cost less the 1s level's depth is set against its mean over eight O, or two atoms of that metal, drawn at random from the perfect cell, and the difference is added to the initial-state shift. So a cell's drawn atoms of one element have the same mean shift in every method, and the methods' agreement on the metals is partly by construction. The crystals were relaxed in r²SCAN in VASP, and then run likewise. In, Ga and Zn count as bonded to O within 2.65, 2.35 and 2.5 Å, and to H within 2.45, 2.2 and 2.25, and H to O within 1.3. An initial-state shift can have the wrong sign beside a defect: in our first 450 or so defects, r²SCAN's hole added 0.4 to 1.0 eV at a hydroxyl, and took 0.3 to 1.0 eV from a metal with trapped electrons, 0.2 ± 0.1 from a hydride's metal and 0.1 ± 0.2 from an O beside a vacancy. Beside a charged defect that was alone, with no free carriers, the shifts would be roughly 0.2 eV higher for each positive charge and lower for each negative one, which can be 100% of them, and that isn't added. The few drawn atoms leave the zero of the shifts with a hole unsure by about 0.04 eV, or 8% of a shift of 0.5 eV. In five defects' cells, a cutoff of 600 eV or four k-points moved r²SCAN's shifts by at most 0.01 eV, or 2% of their mean size. Between gases, such shifts were within about 5% of those of PySCF with all electrons, though each metal had only two or three gases. No larger cell was tried, and no second code has repeated a film. Against hydroxyls' measured O 1s shifts in eight crystalline hydroxides and oxyhydroxides, r²SCAN's were 14% (0.16 eV) off on average, mostly too small, which passes our bar of 25%. LAK's and HSE06's were 12% off. In amorphous InGaZnO₄, ZnGa₂O₄ and ZnAl₂O₄, seven separations of O 1s from a metal's line, less the same in that metal's own oxide, were 92% (0.23 eV) off in r²SCAN, which misses that bar, though the sources themselves scatter by 0.1 to 0.3 eV. The shifts of metal–metal bonds in GaSe and InSe had the right sign and were 33% too small, but are too few for a test. No shift at a vacancy or a hydride was checked."], "members": [{"member": "cell 1, In 26 (6 O)", "r²SCAN": -0.06, "LAK": -0.06, "HSE06": -0.06}, {"member": "cell 1, In 40 (6 O)", "r²SCAN": -0.26, "LAK": -0.26, "HSE06": -0.26}, {"member": "cell 2, In 12 (6 O)", "r²SCAN": 0.04, "LAK": 0.04, "HSE06": 0.05}, {"member": "cell 2, In 37 (5 O)", "r²SCAN": -0.11, "LAK": -0.11, "HSE06": -0.12}, {"member": "cell 3, In 41 (6 O)", "r²SCAN": -0.41, "LAK": -0.43, "HSE06": -0.41}, {"member": "cell 3, In 43 (6 O)", "r²SCAN": -0.34, "LAK": -0.32, "HSE06": -0.34}, {"member": "cell 4, In 0 (6 O)", "r²SCAN": -0.32, "LAK": -0.33, "HSE06": -0.32}, {"member": "cell 4, In 44 (6 O)", "r²SCAN": -0.23, "LAK": -0.23, "HSE06": -0.23}, {"member": "cell 5, In 34 (4 O)", "r²SCAN": 0.58, "LAK": 0.58, "HSE06": 0.61}, {"member": "cell 5, In 43 (6 O)", "r²SCAN": 0.19, "LAK": 0.19, "HSE06": 0.16}, {"member": "cell 6, In 34 (6 O)", "r²SCAN": -0.15, "LAK": -0.14, "HSE06": -0.17}, {"member": "cell 6, In 41 (5 O)", "r²SCAN": 0.09, "LAK": 0.08, "HSE06": 0.11}, {"member": "cell 7, In 20 (6 O)", "r²SCAN": -0.09, "LAK": -0.07, "HSE06": -0.08}, {"member": "cell 7, In 4 (6 O)", "r²SCAN": -0.32, "LAK": -0.33, "HSE06": -0.32}, {"member": "cell 8, In 14 (6 O)", "r²SCAN": 0.08, "LAK": 0.09, "HSE06": 0.07}, {"member": "cell 8, In 31 (5 O)", "r²SCAN": 0.34, "LAK": 0.33, "HSE06": 0.35}], "agreement": {"margin": 0.05, "all methods": {"on_each_member's_sign": {"agree": 15, "disagree": 0, "too_close_to_tell": 1}, "on_each_pair's_order": {"agree": 108, "disagree": 0, "too_close_to_tell": 12}}, "LAK against r²SCAN": {"on_each_member's_sign": {"agree": 15, "disagree": 0, "too_close_to_tell": 1}, "on_each_pair's_order": {"agree": 109, "disagree": 0, "too_close_to_tell": 11}, "mean_difference": 0.0, "mean_absolute_difference_as_percent_of_the_mean_size": 3.3, "mean_absolute_difference_in_changes_between_members_as_percent_of_their_mean_size": 3.9}, "HSE06 against r²SCAN": {"on_each_member's_sign": {"agree": 15, "disagree": 0, "too_close_to_tell": 1}, "on_each_pair's_order": {"agree": 108, "disagree": 0, "too_close_to_tell": 12}, "mean_difference": 0.000625, "mean_absolute_difference_as_percent_of_the_mean_size": 4.2, "mean_absolute_difference_in_changes_between_members_as_percent_of_their_mean_size": 5.1}}}, {"quantity": "the O 1s shift of an atom drawn at random, with the hole, in eV", "methods_and_checks": ["Plane-wave PAW DFT in VASP 6.6.1, with the potentials In_d, Ga_d_GW, Zn, O and H, at 450 eV, in a periodic amorphous cell of about 72 metal atoms, made self-consistent at the one k-point (¼, ¼, ¼). Each run begins with a rough one in PBEsol, which in a charged cell gives a BRMIX warning, as it starts from neutral atoms. Every run is a single point at a structure that r²SCAN relaxed in our DFT code, in a cell that a learned potential had quenched. r²SCAN and LAK are meta-GGAs, and HSE06 is a screened hybrid. A shift is a core electron's binding energy, as XPS sees it, less its element's mean in the perfect cell. An initial-state shift has no hole, and is that of the depth of r²SCAN's 1s level, for the metals too. A shift with the hole comes from the cost in total energy of taking an electron from one atom's O 1s, In 3d, Ga 2p or Zn 2p shell and out of the cell, while the valence electrons relax, without spin, and the atoms and the other core electrons are held. That cost less the 1s level's depth is set against its mean over eight O, or two atoms of that metal, drawn at random from the perfect cell, and the difference is added to the initial-state shift. So a cell's drawn atoms of one element have the same mean shift in every method, and the methods' agreement on the metals is partly by construction. The crystals were relaxed in r²SCAN in VASP, and then run likewise. In, Ga and Zn count as bonded to O within 2.65, 2.35 and 2.5 Å, and to H within 2.45, 2.2 and 2.25, and H to O within 1.3. An initial-state shift can have the wrong sign beside a defect: in our first 450 or so defects, r²SCAN's hole added 0.4 to 1.0 eV at a hydroxyl, and took 0.3 to 1.0 eV from a metal with trapped electrons, 0.2 ± 0.1 from a hydride's metal and 0.1 ± 0.2 from an O beside a vacancy. Beside a charged defect that was alone, with no free carriers, the shifts would be roughly 0.2 eV higher for each positive charge and lower for each negative one, which can be 100% of them, and that isn't added. The few drawn atoms leave the zero of the shifts with a hole unsure by about 0.04 eV, or 8% of a shift of 0.5 eV. In five defects' cells, a cutoff of 600 eV or four k-points moved r²SCAN's shifts by at most 0.01 eV, or 2% of their mean size. Between gases, such shifts were within about 5% of those of PySCF with all electrons, though each metal had only two or three gases. No larger cell was tried, and no second code has repeated a film. Against hydroxyls' measured O 1s shifts in eight crystalline hydroxides and oxyhydroxides, r²SCAN's were 14% (0.16 eV) off on average, mostly too small, which passes our bar of 25%. LAK's and HSE06's were 12% off. In amorphous InGaZnO₄, ZnGa₂O₄ and ZnAl₂O₄, seven separations of O 1s from a metal's line, less the same in that metal's own oxide, were 92% (0.23 eV) off in r²SCAN, which misses that bar, though the sources themselves scatter by 0.1 to 0.3 eV. The shifts of metal–metal bonds in GaSe and InSe had the right sign and were 33% too small, but are too few for a test. No shift at a vacancy or a hydride was checked."], "members": [{"member": "cell 1, O 101 (In2Zn2)", "r²SCAN": 0.16, "LAK": 0.17, "HSE06": 0.16}, {"member": "cell 1, O 136 (In2Zn2)", "r²SCAN": -0.48, "LAK": -0.51, "HSE06": -0.5}, {"member": "cell 1, O 145 (In3Zn)", "r²SCAN": 0.01, "LAK": 0.01, "HSE06": 0.02}, {"member": "cell 1, O 148 (In3Zn)", "r²SCAN": 0.31, "LAK": 0.31, "HSE06": 0.34}, {"member": "cell 1, O 152 (In2Zn)", "r²SCAN": -0.04, "LAK": -0.02, "HSE06": -0.03}, {"member": "cell 1, O 157 (In2Zn2)", "r²SCAN": -0.12, "LAK": -0.14, "HSE06": -0.13}, {"member": "cell 1, O 165 (InZn3)", "r²SCAN": 0.03, "LAK": 0.03, "HSE06": 0.0}, {"member": "cell 1, O 92 (In4)", "r²SCAN": 0.07, "LAK": 0.1, "HSE06": 0.09}, {"member": "cell 2, O 107 (In3Zn)", "r²SCAN": 0.23, "LAK": 0.22, "HSE06": 0.25}, {"member": "cell 2, O 133 (InZn3)", "r²SCAN": -0.05, "LAK": -0.05, "HSE06": -0.09}, {"member": "cell 2, O 154 (In4)", "r²SCAN": 0.23, "LAK": 0.24, "HSE06": 0.26}, {"member": "cell 2, O 162 (InZn3)", "r²SCAN": -0.07, "LAK": -0.12, "HSE06": -0.11}, {"member": "cell 2, O 79 (In4)", "r²SCAN": 0.36, "LAK": 0.39, "HSE06": 0.38}, {"member": "cell 2, O 81 (In3)", "r²SCAN": -0.03, "LAK": -0.01, "HSE06": 0.0}, {"member": "cell 2, O 82 (In2Zn)", "r²SCAN": -0.53, "LAK": -0.53, "HSE06": -0.55}, {"member": "cell 2, O 93 (In4)", "r²SCAN": -0.1, "LAK": -0.09, "HSE06": -0.09}, {"member": "cell 3, O 105 (In4)", "r²SCAN": 0.0, "LAK": 0.0, "HSE06": 0.02}, {"member": "cell 3, O 122 (In3Zn)", "r²SCAN": -0.03, "LAK": -0.04, "HSE06": -0.04}, {"member": "cell 3, O 142 (In3Zn)", "r²SCAN": 0.33, "LAK": 0.33, "HSE06": 0.33}, {"member": "cell 3, O 158 (In3Zn)", "r²SCAN": 0.35, "LAK": 0.36, "HSE06": 0.38}, {"member": "cell 3, O 166 (In3Zn)", "r²SCAN": -0.09, "LAK": -0.1, "HSE06": -0.12}, {"member": "cell 3, O 79 (In4)", "r²SCAN": 0.27, "LAK": 0.29, "HSE06": 0.3}, {"member": "cell 3, O 80 (Zn4)", "r²SCAN": 0.65, "LAK": 0.62, "HSE06": 0.62}, {"member": "cell 3, O 88 (In3)", "r²SCAN": -0.25, "LAK": -0.22, "HSE06": -0.25}, {"member": "cell 4, O 109 (In4)", "r²SCAN": 0.06, "LAK": 0.06, "HSE06": 0.08}, {"member": "cell 4, O 124 (In2Zn)", "r²SCAN": -0.58, "LAK": -0.59, "HSE06": -0.6}, {"member": "cell 4, O 138 (In3Zn)", "r²SCAN": 0.55, "LAK": 0.57, "HSE06": 0.58}, {"member": "cell 4, O 155 (In3)", "r²SCAN": -0.65, "LAK": -0.63, "HSE06": -0.66}, {"member": "cell 4, O 157 (In2Zn2)", "r²SCAN": -0.23, "LAK": -0.28, "HSE06": -0.25}, {"member": "cell 4, O 79 (In3Zn)", "r²SCAN": 0.57, "LAK": 0.58, "HSE06": 0.59}, {"member": "cell 4, O 84 (In3Zn)", "r²SCAN": -0.35, "LAK": -0.34, "HSE06": -0.36}, {"member": "cell 4, O 89 (In3)", "r²SCAN": 0.03, "LAK": 0.05, "HSE06": 0.04}, {"member": "cell 5, O 102 (In2Zn2)", "r²SCAN": 0.28, "LAK": 0.26, "HSE06": 0.27}, {"member": "cell 5, O 104 (In3Zn)", "r²SCAN": -0.03, "LAK": -0.01, "HSE06": -0.04}, {"member": "cell 5, O 105 (In3)", "r²SCAN": 0.19, "LAK": 0.24, "HSE06": 0.21}, {"member": "cell 5, O 109 (In2Zn2)", "r²SCAN": 0.24, "LAK": 0.21, "HSE06": 0.21}, {"member": "cell 5, O 114 (In3Zn)", "r²SCAN": -0.44, "LAK": -0.45, "HSE06": -0.43}, {"member": "cell 5, O 158 (In3Zn)", "r²SCAN": -0.09, "LAK": -0.1, "HSE06": -0.09}, {"member": "cell 5, O 90 (In3Zn)", "r²SCAN": -0.15, "LAK": -0.16, "HSE06": -0.14}, {"member": "cell 5, O 94 (In3Zn)", "r²SCAN": -0.21, "LAK": -0.21, "HSE06": -0.21}, {"member": "cell 6, O 115 (In3Zn)", "r²SCAN": 0.12, "LAK": 0.13, "HSE06": 0.13}, {"member": "cell 6, O 117 (In3Zn)", "r²SCAN": -0.15, "LAK": -0.16, "HSE06": -0.17}, {"member": "cell 6, O 144 (In3Zn)", "r²SCAN": -0.42, "LAK": -0.42, "HSE06": -0.44}, {"member": "cell 6, O 167 (In3Zn)", "r²SCAN": -0.26, "LAK": -0.24, "HSE06": -0.26}, {"member": "cell 6, O 75 (In3Zn)", "r²SCAN": 0.47, "LAK": 0.47, "HSE06": 0.49}, {"member": "cell 6, O 84 (In2Zn)", "r²SCAN": -0.05, "LAK": -0.07, "HSE06": -0.05}, {"member": "cell 6, O 86 (In3Zn)", "r²SCAN": 0.07, "LAK": 0.06, "HSE06": 0.09}, {"member": "cell 6, O 93 (In3Zn)", "r²SCAN": -0.07, "LAK": -0.07, "HSE06": -0.07}, {"member": "cell 7, O 100 (In3)", "r²SCAN": 0.05, "LAK": 0.05, "HSE06": 0.06}, {"member": "cell 7, O 114 (In4)", "r²SCAN": 0.43, "LAK": 0.44, "HSE06": 0.46}, {"member": "cell 7, O 125 (In3)", "r²SCAN": -0.11, "LAK": -0.1, "HSE06": -0.1}, {"member": "cell 7, O 136 (In2Zn2)", "r²SCAN": 0.02, "LAK": -0.01, "HSE06": 0.0}, {"member": "cell 7, O 165 (In3)", "r²SCAN": -0.14, "LAK": -0.13, "HSE06": -0.14}, {"member": "cell 7, O 75 (In2Zn2)", "r²SCAN": 0.38, "LAK": 0.35, "HSE06": 0.37}, {"member": "cell 7, O 91 (In3Zn)", "r²SCAN": 0.43, "LAK": 0.45, "HSE06": 0.43}, {"member": "cell 7, O 93 (In2Zn2)", "r²SCAN": 0.34, "LAK": 0.34, "HSE06": 0.33}, {"member": "cell 8, O 122 (In3)", "r²SCAN": -0.16, "LAK": -0.15, "HSE06": -0.14}, {"member": "cell 8, O 125 (In3Zn)", "r²SCAN": -0.55, "LAK": -0.59, "HSE06": -0.56}, {"member": "cell 8, O 133 (In3Zn)", "r²SCAN": -0.49, "LAK": -0.49, "HSE06": -0.49}, {"member": "cell 8, O 155 (In3Zn)", "r²SCAN": 0.02, "LAK": 0.02, "HSE06": 0.01}, {"member": "cell 8, O 163 (In4)", "r²SCAN": 0.15, "LAK": 0.18, "HSE06": 0.19}, {"member": "cell 8, O 165 (InZn3)", "r²SCAN": 0.45, "LAK": 0.44, "HSE06": 0.45}, {"member": "cell 8, O 90 (InZn2)", "r²SCAN": -0.64, "LAK": -0.66, "HSE06": -0.7}, {"member": "cell 8, O 97 (In3)", "r²SCAN": -0.35, "LAK": -0.33, "HSE06": -0.34}], "agreement": {"margin": 0.05, "all methods": {"on_each_member's_sign": {"agree": 51, "disagree": 0, "too_close_to_tell": 13}, "on_each_pair's_order": {"agree": 1768, "disagree": 0, "too_close_to_tell": 248}}, "LAK against r²SCAN": {"on_each_member's_sign": {"agree": 51, "disagree": 0, "too_close_to_tell": 13}, "on_each_pair's_order": {"agree": 1787, "disagree": 0, "too_close_to_tell": 229}, "mean_difference": 0.000156, "mean_absolute_difference_as_percent_of_the_mean_size": 6.0, "mean_absolute_difference_in_changes_between_members_as_percent_of_their_mean_size": 6.1}, "HSE06 against r²SCAN": {"on_each_member's_sign": {"agree": 51, "disagree": 0, "too_close_to_tell": 13}, "on_each_pair's_order": {"agree": 1781, "disagree": 0, "too_close_to_tell": 235}, "mean_difference": 0.000781, "mean_absolute_difference_as_percent_of_the_mean_size": 6.7, "mean_absolute_difference_in_changes_between_members_as_percent_of_their_mean_size": 6.5}}}, {"quantity": "the Zn 2p shift of an atom drawn at random, with the hole, in eV", "methods_and_checks": ["Plane-wave PAW DFT in VASP 6.6.1, with the potentials In_d, Ga_d_GW, Zn, O and H, at 450 eV, in a periodic amorphous cell of about 72 metal atoms, made self-consistent at the one k-point (¼, ¼, ¼). Each run begins with a rough one in PBEsol, which in a charged cell gives a BRMIX warning, as it starts from neutral atoms. Every run is a single point at a structure that r²SCAN relaxed in our DFT code, in a cell that a learned potential had quenched. r²SCAN and LAK are meta-GGAs, and HSE06 is a screened hybrid. A shift is a core electron's binding energy, as XPS sees it, less its element's mean in the perfect cell. An initial-state shift has no hole, and is that of the depth of r²SCAN's 1s level, for the metals too. A shift with the hole comes from the cost in total energy of taking an electron from one atom's O 1s, In 3d, Ga 2p or Zn 2p shell and out of the cell, while the valence electrons relax, without spin, and the atoms and the other core electrons are held. That cost less the 1s level's depth is set against its mean over eight O, or two atoms of that metal, drawn at random from the perfect cell, and the difference is added to the initial-state shift. So a cell's drawn atoms of one element have the same mean shift in every method, and the methods' agreement on the metals is partly by construction. The crystals were relaxed in r²SCAN in VASP, and then run likewise. In, Ga and Zn count as bonded to O within 2.65, 2.35 and 2.5 Å, and to H within 2.45, 2.2 and 2.25, and H to O within 1.3. An initial-state shift can have the wrong sign beside a defect: in our first 450 or so defects, r²SCAN's hole added 0.4 to 1.0 eV at a hydroxyl, and took 0.3 to 1.0 eV from a metal with trapped electrons, 0.2 ± 0.1 from a hydride's metal and 0.1 ± 0.2 from an O beside a vacancy. Beside a charged defect that was alone, with no free carriers, the shifts would be roughly 0.2 eV higher for each positive charge and lower for each negative one, which can be 100% of them, and that isn't added. The few drawn atoms leave the zero of the shifts with a hole unsure by about 0.04 eV, or 8% of a shift of 0.5 eV. In five defects' cells, a cutoff of 600 eV or four k-points moved r²SCAN's shifts by at most 0.01 eV, or 2% of their mean size. Between gases, such shifts were within about 5% of those of PySCF with all electrons, though each metal had only two or three gases. No larger cell was tried, and no second code has repeated a film. Against hydroxyls' measured O 1s shifts in eight crystalline hydroxides and oxyhydroxides, r²SCAN's were 14% (0.16 eV) off on average, mostly too small, which passes our bar of 25%. LAK's and HSE06's were 12% off. In amorphous InGaZnO₄, ZnGa₂O₄ and ZnAl₂O₄, seven separations of O 1s from a metal's line, less the same in that metal's own oxide, were 92% (0.23 eV) off in r²SCAN, which misses that bar, though the sources themselves scatter by 0.1 to 0.3 eV. The shifts of metal–metal bonds in GaSe and InSe had the right sign and were 33% too small, but are too few for a test. No shift at a vacancy or a hydride was checked."], "members": [{"member": "cell 1, Zn 68 (5 O)", "r²SCAN": -0.55, "LAK": -0.55, "HSE06": -0.56}, {"member": "cell 1, Zn 70 (4 O)", "r²SCAN": -0.09, "LAK": -0.09, "HSE06": -0.08}, {"member": "cell 2, Zn 49 (4 O)", "r²SCAN": -0.28, "LAK": -0.26, "HSE06": -0.27}, {"member": "cell 2, Zn 58 (4 O)", "r²SCAN": -0.49, "LAK": -0.5, "HSE06": -0.49}, {"member": "cell 3, Zn 55 (4 O)", "r²SCAN": 0.52, "LAK": 0.53, "HSE06": 0.54}, {"member": "cell 3, Zn 59 (4 O)", "r²SCAN": 0.14, "LAK": 0.13, "HSE06": 0.13}, {"member": "cell 4, Zn 56 (5 O)", "r²SCAN": -0.12, "LAK": -0.11, "HSE06": -0.11}, {"member": "cell 4, Zn 59 (4 O)", "r²SCAN": -0.07, "LAK": -0.08, "HSE06": -0.09}, {"member": "cell 5, Zn 58 (4 O)", "r²SCAN": -0.12, "LAK": -0.14, "HSE06": -0.12}, {"member": "cell 5, Zn 60 (5 O)", "r²SCAN": 0.15, "LAK": 0.17, "HSE06": 0.15}, {"member": "cell 6, Zn 62 (4 O)", "r²SCAN": 0.08, "LAK": 0.06, "HSE06": 0.08}, {"member": "cell 6, Zn 71 (4 O)", "r²SCAN": 0.23, "LAK": 0.25, "HSE06": 0.23}, {"member": "cell 7, Zn 54 (4 O)", "r²SCAN": 0.1, "LAK": 0.09, "HSE06": 0.12}, {"member": "cell 7, Zn 58 (4 O)", "r²SCAN": -0.03, "LAK": -0.01, "HSE06": -0.04}, {"member": "cell 8, Zn 51 (4 O)", "r²SCAN": 0.25, "LAK": 0.27, "HSE06": 0.28}, {"member": "cell 8, Zn 60 (4 O)", "r²SCAN": -0.47, "LAK": -0.49, "HSE06": -0.5}], "agreement": {"margin": 0.05, "all methods": {"on_each_member's_sign": {"agree": 15, "disagree": 0, "too_close_to_tell": 1}, "on_each_pair's_order": {"agree": 104, "disagree": 0, "too_close_to_tell": 16}}, "LAK against r²SCAN": {"on_each_member's_sign": {"agree": 15, "disagree": 0, "too_close_to_tell": 1}, "on_each_pair's_order": {"agree": 106, "disagree": 0, "too_close_to_tell": 14}, "mean_difference": 0.00125, "mean_absolute_difference_as_percent_of_the_mean_size": 6.0, "mean_absolute_difference_in_changes_between_members_as_percent_of_their_mean_size": 5.4}, "HSE06 against r²SCAN": {"on_each_member's_sign": {"agree": 15, "disagree": 0, "too_close_to_tell": 1}, "on_each_pair's_order": {"agree": 105, "disagree": 0, "too_close_to_tell": 15}, "mean_difference": 0.00125, "mean_absolute_difference_as_percent_of_the_mean_size": 4.9, "mean_absolute_difference_in_changes_between_members_as_percent_of_their_mean_size": 5.2}}}]}